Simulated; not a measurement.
{"formula": "Sc3HfCu2", "space_group": "P4mm", "property": "relaxed structure and formation energy", "method": {"name": "r²SCAN", "program": "dft", "known_error": "On alloys and other crystals with few anions or none in our tests, it missed measured formation enthalpies by 0.05 eV per atom and volumes by 1.5% on average. Its competing phases and elements may have used any of our builds. Put on one zero, their energies agreed within 0.13 meV per atom in nine of ten, but about one magnetic run in fifty ended in another state."}, "notes": ["A learned potential took the relaxation's first steps, and DFT finished it. No distortion of lower symmetry was looked for, except any that an order of spins or orbitals brings, so the crystal may be unstable against one.", "The values with spin–orbit coupling rest on a further run, with no atom moved and the spins started along c. All the others leave it out.", "The hull is built from a list of measured and predicted phases of these elements, in the same method. Most of those were relaxed by a learned potential and then loosely by DFT, which in a few left the potential's cell as it was.", "In our tests the cohesive energies of 22 transition metals missed by 0.4 eV per atom on average, and a compound carries its elements' errors in proportion.", "The states at the Fermi level are averaged over about 0.1 eV.", "A label such as Sc1 counts that element's sites, in the structure's order.", "The formation energy is relative to hcp Sc (ferromagnetic in r²SCAN, unlike the real metal; the moments lower that metal by about 40 meV per Sc atom), hcp Hf and fcc Cu.", "Our list of phases has no other structure of this formula, so none was compared.", "r²SCAN can give a metal moments that are too large, or that the real one lacks, and can choose the wrong order."], "values": {"formation_energy_eV_per_atom": -0.105, "energy_above_hull_meV_per_atom": 87, "cohesive_energy_eV_per_atom": 4.48, "band_gap_eV": 0.0, "states_at_fermi_level_per_eV_per_atom": 0.96, "unenhanced_sommerfeld_coefficient_mJ_per_K2_per_mol_of_atoms": 2.26, "density_g_per_cm3": 6.31, "volume_Å3_per_atom": 19.31, "magnetic_order": "ferromagnetic", "kind_of_order_is_decided_in_this_method": true, "net_moment_μB_per_formula_unit": 1.53, "formation_energy_with_spin_orbit_eV_per_atom": -0.106, "band_gap_with_spin_orbit_eV": 0.0, "states_at_fermi_level_with_spin_orbit_per_eV_per_atom": 0.94, "dimensions_of_bonding": 3, "is_polar": true, "nearest_neighbours_Å": {"Sc–Cu": 2.78, "Hf–Cu": 2.8}, "neighbours": {"Sc1": "4 Cu at 2.84 Å, 4 Hf at 3.17 Å and 5 Sc (4 at 3.21 and 1 at 3.31 Å)", "Sc2": "4 Cu at 2.78 Å and 9 Sc (4 at 3.21, 4 at 3.29 and 1 at 3.31 Å)", "Sc3": "4 Cu at 2.82 Å, 8 Sc (4 at 3.21 and 4 at 3.29 Å) and 1 Hf at 3.33 Å", "Hf": "4 Cu at 2.80 Å, 5 Sc (4 at 3.17 and 1 at 3.33 Å) and 4 Hf at 3.21 Å", "Cu1": "4 Hf at 2.80 Å, 4 Sc at 2.82 Å and 4 Cu at 3.21 Å", "Cu2": "8 Sc (4 at 2.78 and 4 at 2.84 Å) and 4 Cu at 3.21 Å"}, "lowest_mixture_of_other_formulas": [{"formula": "Sc2Cu", "space_group": "Pnma", "share_of_atoms": 0.5, "formation_energy_eV_per_atom": -0.205, "structure_is_by_analogy": true}, {"formula": "ScCu", "space_group": "Pm-3m", "share_of_atoms": 0.333, "formation_energy_eV_per_atom": -0.27, "structure_is_from": "the Materials Project"}, {"formula": "Hf", "share_of_atoms": 0.167}], "energy_above_that_mixture_meV_per_atom": 87}, "structure": {"cell": {"a": 3.21, "c": 11.241}, "sites": [["Sc", "1a", 0, 0, 0], ["Sc", "1a", 0, 0, 0.2945], ["Sc", "1b", 0.5, 0.5, 0.5068], ["Hf", "1b", 0.5, 0.5, 0.8027], ["Cu", "1a", 0, 0, 0.6563], ["Cu", "1b", 0.5, 0.5, 0.1512]], "relaxed_in": "r²SCAN", "before_relaxation": {"source": "a calculated one from the Open Quantum Materials Database", "space_group": "P4mm", "cell": {"a": 3.208, "c": 11.273}, "sites": [["Sc", "1a", 0, 0, 0], ["Sc", "1a", 0, 0, 0.2984], ["Sc", "1b", 0.5, 0.5, 0.5075], ["Hf", "1b", 0.5, 0.5, 0.8058], ["Cu", "1a", 0, 0, 0.6561], ["Cu", "1b", 0.5, 0.5, 0.1547]]}}, "run_times": {"relaxation_and_ground_state": ["The learned potential PET-MAD, first guess at the structure, which DFT may not use (6 atoms): 11 s on 4 vCPUs (Intel Xeon).", "r²SCAN single point, 7 runs: from 10 s (6 atoms, 256 k-points, light settings) to 88 s (6 atoms, 1,024 k-points, spin-polarised) on 4 vCPUs (Intel Xeon), summing to 5.3 min.", "r²SCAN single point, 3 runs (spin-polarised): from 19 s (12 atoms, 512 k-points) to 75 s (24 atoms, 64 k-points, light settings) on 16 vCPUs, summing to 2.1 min.", "r²SCAN relaxation, 4 runs (spin-polarised): from 34 s (6 atoms, 324 k-points, 5 steps) to 3.7 min (24 atoms, 256 k-points, 5 steps) on 16 vCPUs, summing to 8.3 min.", "r²SCAN single point, 2 runs (spin-polarised, light settings): 99 s (6 atoms, 256 k-points) and 2.6 min (12 atoms, 128 k-points) on 4 vCPUs (Intel Xeon).", "r²SCAN single point with band energies (6 atoms, 1,024 k-points, bands at 198 k-points, spin-polarised): 16 s on 16 vCPUs (AMD EPYC).", "r²SCAN single point with density of states (6 atoms, 243 k-points, 1,944-point k-mesh for the density of states, spin-polarised): 19 s on 16 vCPUs (Intel Xeon).", "r²SCAN+SOC single point with density of states (6 atoms, 243 k-points, 1,944-point k-mesh for the density of states): 17 s on 16 vCPUs (AMD EPYC).", "Together these used 3.7 vCPU-hours."]}}